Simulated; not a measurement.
{"formula": "CoRh3", "space_group": "P-6m2", "property": "electric field gradients and quadrupole couplings", "method": {"name": "r²SCAN", "program": "dft", "known_error": "In our tests on 74 crystals, none a known magnet or with a U, 83 quadrupole couplings lay typically 10% from the measured ones, but small ones can be far off, and in four salts with nearly degenerate d orbitals Fe's Mössbauer splittings were mostly 1.6 to 3 times too large."}, "notes": ["The gradients are for atoms at rest. Vzz is the tensor's principal value of largest size. A coupling is the size of eQVzz/h, for the isotope's tabulated quadrupole moment Q (Stone, IAEA, INDC(NDS)-0833, 2021). A site's number counts its element's sites in the structure's order.", "The gradients are those of the magnetic state, whose order, uneven filling of the orbitals or slight distortion can give a site a gradient or an asymmetry that the structure's symmetry forbids. Where it makes a site's atoms differ, the largest is given. An NQR line leaves out the hyperfine field of that order, which would split it.", "The remaining notes are on the crystal's structure and ground state.", "r²SCAN puts the magnetic metals Cr, Fe and Co too low in energy beside many of their compounds, so one that has been made can seem unstable, most of all where that element is among its competing phases.", "r²SCAN can give a metal moments that are too large, or that the real one lacks, and can choose the wrong order."], "caution": "Some of these results are doubtful; see the notes after them.", "values": {"sites": {"Co": {"Vzz_1e21_V_per_m2": -0.85, "asymmetry": 0.0, "Vzz_axis": "along c", "isotope": "59Co", "quadrupole_coupling_size_MHz": 8.61, "highest_NQR_line_MHz": 1.85}, "Rh1": {"Vzz_1e21_V_per_m2": null}, "Rh2": {"Vzz_1e21_V_per_m2": -2.23, "asymmetry": 0.0}}}, "structure": {"cell": {"a": 2.673, "c": 8.534}, "sites": [["Co", "1a", 0, 0, 0], ["Rh", "1b", 0, 0, 0.5], ["Rh", "2h", "1/3", "2/3", 0.2391]], "relaxed_in": "r²SCAN", "starting_structure": "a calculated one from the Alexandria database"}, "ground_state": {"method": "r²SCAN", "program": "dft", "energy_above_hull_meV_per_atom": 42, "magnetic_order": "antiferromagnetic"}, "notes_on_the_results": {"notes": ["In 10²¹ V/m², Vzz comes out as +0.35 (asymmetry 0.00) at Rh1. That isn't given as a value, since it changes much with the k-points.", "By Löwdin's projections, Co's d orbitals hold 7.62 electrons, and dxy + dx²−y² − (dxz + dyz)/2 − dz² is +0.08, with z along the axis of Vzz. These counts move charge from anions to cations, so they compare only between sites with like neighbours, and to about 0.03 electron. A positive imbalance makes Vzz more positive, but uneven p orbitals, which aren't counted, often outweigh it.", "At Rh2, a coarser mesh of k-points may change the gradient by up to a quarter, or by 0.04 × 10²¹ V/m² where it is small.", "The remaining notes are on the crystal's structure and ground state.", "Another structure of this formula, one built by analogy with a form of FeRh₃, in space group P6_3/mmc, lies 26 meV per atom below the crystal."]}, "run_times": {"this_property": ["r²SCAN single point with electric field gradients, 2 runs (8 atoms, spin-polarised): 68 s (4,500 k-points) and 98 s (2,304 k-points) on 16 vCPUs.", "r²SCAN single point (8 atoms, 972 k-points, spin-polarised): 2.9 min on 4 vCPUs (Intel Xeon).", "Together these used 56 vCPU-minutes."]}}